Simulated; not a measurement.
{"formula": "YAgPb", "space_group": "P-62m", "property": "Bader charges", "method": {"name": "r²SCAN, with Bader's analysis of the density", "program": "our DFT code", "known_error": "In our tests on over 100 crystals, our DFT code's and VASP's mean charges of an element differed by 0.01 e in the median, and by about 0.3 e at most, in perchlorates, where our DFT code's match a calculation with all the electrons."}, "notes": ["Sites are numbered by element in the order of the structure's list, and are given only where an element's atoms differ by 0.05 e or more.", "A Bader charge is not an oxidation state: in a salt it's usually smaller, and in an alloy it also counts how the atoms share the space.", "Our own script averages the atoms' charges, and gives any maximum of the density on a bond between two like atoms of a non-metal or metalloid to those atoms.", "Electrons between the atoms, as in an electride, count as an atom's unless the density has a maximum there.", "The values leave out spin–orbit coupling.", "The remaining notes are on the crystal's structure and ground state.", "A real form can lie above another if it is made at high pressure or temperature. DFT can also misrank two forms, as r²SCAN puts rutile above anatase, and hcp Co above bcc."], "caution": "The crystal's structure or ground state is in some doubt; see the notes after the results.", "structure": {"cell": {"a": 7.527, "c": 4.513}, "sites": [["Y", "3f", 0.4241, 0, 0], ["Ag", "3g", 0.7527, 0, 0.5], ["Pb", "1a", 0, 0, 0], ["Pb", "2d", "1/3", "2/3", 0.5]], "relaxed_in": "r²SCAN", "starting_structure": "a calculated one from the Materials Project"}, "values": {"mean_charges_e": {"Y": 1.64, "Ag": -0.47, "Pb": -1.16}, "charges_of_unlike_sites_e": {"Pb1": -0.74, "Pb2": -1.37}, "mean_basin_volumes_Å3": {"Y": 17.8, "Ag": 23.6, "Pb": 32.5}}, "ground_state": {"method": "r²SCAN", "program": "our DFT code", "energy_above_hull_meV_per_atom": 20, "magnetic_order": "none"}, "notes_on_the_results": {"notes": ["The remaining notes are on the crystal's structure and ground state.", "The crystal lies 20 meV per atom above another structure of this formula, one built by analogy with a form of TbAgPb, in space group P6_3mc."]}, "run_times": {"this_property": ["Our DFT code, r²SCAN single point with Bader charges (9 atoms, 539 k-points): 33 s on 4 vCPUs (AMD EPYC)."]}}